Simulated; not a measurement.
{"formula": "Ca2RuIrO6", "space_group": "C2/m", "property": "refractive index and optical absorption", "method": {"name": "r²SCAN by independent particles, moved to HSE06's gap, without excitons, local fields, phonons or spin–orbit coupling", "program": "dft", "known_error": "We have no test on magnets, and in our tests on 54 other crystals with direct gaps over 1.2 eV, it missed the refractive index measured below the gap by 3% on average."}, "notes": ["Spin–orbit coupling, which is left out, may change the gap and this spectrum.", "The onsets share the error of HSE06's gap. In our one test on a magnet of a 4d or 5d metal HSE06's gap was about 2 eV wider than the measured one, and in 44 magnetic insulators of 3d metals it missed by 0.7 eV on average.", "The remaining notes are on the crystal's structure and ground state.", "The magnetic orders were compared without spin–orbit coupling, which is strong on Ru and Ir, and can change which is lowest.", "r²SCAN can choose the wrong magnetic order, or give one to a crystal that really has none."], "caution": "Some of these results are doubtful; see the notes after them.", "structure": {"cell": {"a": 9.762, "b": 3.158, "c": 7.287, "beta": 90.13}, "sites": [["Ca", "4i", 0.249, 0, 0.7519], ["Ru", "2a", 0, 0, 0], ["Ir", "2c", 0, 0, 0.5], ["O", "4i", 0.0743, 0, 0.2486], ["O", "4i", 0.3736, 0, 0.4517], ["O", "4i", 0.3732, 0, 0.052]], "relaxed_in": "r²SCAN", "starting_structure": "a calculated one, made by putting other elements into a structure from the Materials Project or the Crystallography Open Database and relaxing it with the learned potential PET-OMat"}, "values": {"refractive_index_at_long_wavelengths": 2.74, "electronic_permittivity": 7.51, "refractive_index_at_589_nm": 3.0, "refractive_index_at_589_nm_by_polarisation": {"at 9° from a": 2.39, "nearly perpendicular to the ac plane": 3.17, "nearly perpendicular to the ab plane": 3.39}, "birefringence_at_long_wavelengths": 0.791, "birefringence_at_589_nm": 1.002, "abbe_number": null, "onset_of_direct_absorption_at_1_per_μm_eV": 1.72, "onset_above_band_gap_eV": 0.28, "onset_of_direct_absorption_at_10_per_μm_eV": 1.81, "direct_absorption_at_589_nm_per_μm": 16, "efficiency_of_an_ideal_solar_cell_0.5_μm_thick_by_direct_absorption_percent": 23.6}, "ground_state": {"method": "r²SCAN", "program": "dft", "energy_above_hull_meV_per_atom": 6, "magnetic_order": "antiferromagnetic"}, "notes_on_the_results": {"notes": ["Every transition is moved up by 1.35 eV, which makes the least direct gap 1.63 eV, as in HSE06. The band gap in HSE06 is 1.44 eV, and without phonons nothing is absorbed between the two.", "The transition across r²SCAN's least direct gap is forbidden or nearly so: its Kane energy 2|p|²/m is under 0.01 eV. No transition at that point up to 3.0 eV higher has a mean Kane energy of 1 eV.", "Some polarisation reaches 1 per μm at 1.67 eV, and at 2.10 eV all of them do, a spread of 0.44 eV. The first polarisation lies at 17° from b and the last at 8° from a, 89° apart.", "Up to 9 eV, the mean ε₂, smoothed by 0.1 eV, has peaks of 6.7 at 2.3 eV, 5.4 at 5.2 eV and 7.5 at 7.3 eV.", "Light of 589 nm lies above the direct gap, so the index there is the real part of a complex one, which we haven't tested and which can change fast with the wavelength. The mean index doesn't rise from 656 nm to 486, where it is 3.45 and 2.62, so it has no Abbe number.", "Sunlight (AM1.5G) offers 31.1 mA/cm² above the band gap of 1.44 eV, of which a film 500 nm thick on a mirror, with no reflection at its front, absorbs 22.6 by direct transitions. With only the radiative loss of a perfect absorber with that gap, a film's efficiency would be 23.6%. That is as uncertain as the absorption near the edge.", "The shift exceeds the gap that it corrects, so the strength of the absorption near the edge is uncertain. Where that absorption is strong, the index is uncertain too, even at long wavelengths. In a magnet one shift for all transitions is crude, and those within an ion's own shell, which colour many such crystals, are missing. Its magnetic order, with its orbitals, has less symmetry than the given structure, and so adds to any difference between polarisations. Domains, or warmth, would average that part out. If p, d or f levels of Ir form a band edge, spin–orbit coupling mixes them, which can brighten a weak or forbidden transition, though not one that parity forbids, and can shrink the spread between polarisations.", "HSE06 can hold up moments and open a false gap in a compound of a 4d or 5d metal that is really a metal, as many ruthenates and molybdates are.", "The remaining notes are on the crystal's structure and ground state.", "In its magnetic order, a distortion strains the crystal by up to 0.5% and shifts atoms by up to 0.02 Å, which is averaged out in the structure that is given.", "Without a U, the gap in r²SCAN of a compound with moments on an open d shell can be several times too narrow."]}, "run_times": {"this_property": ["HSE06 single point with band energies (20 atoms, 36 k-points, bands at 9 k-points, spin-polarised): 54 s on 16 vCPUs (AMD EPYC).", "r²SCAN single point with independent-particle optics (20 atoms, 192 k-points, 182 bands, k·p interpolation between the k-points, spin-polarised): 1.9 min on 16 vCPUs (AMD EPYC).", "r²SCAN single point with independent-particle optics (20 atoms, 192 k-points, 1 k-point for the optics, 63 empty bands, spin-polarised): 50 s on 16 vCPUs (AMD EPYC).", "Together these used 59 vCPU-minutes."]}}